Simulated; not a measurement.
{"formula": "K2AgPa2Se6", "space_group": "C2/c", "property": "relaxed structure and formation energy", "method": {"name": "r²SCAN+rVV10", "program": "dft", "known_error": "On compounds of Pa to Cm in our tests, with or without rVV10, it missed over 50 measured formation enthalpies by 0.07 to 0.08 eV per atom and 147 volumes by 2.2% on average. Its competing phases and elements may have used any of our builds. Put on one zero, their energies agreed within 0.13 meV per atom in nine of ten, but about one magnetic run in fifty ended in another state."}, "notes": ["A learned potential took the relaxation's first steps, and DFT finished it. No distortion of lower symmetry was looked for, except any that an order of spins or orbitals brings, so the crystal may be unstable against one.", "The values with spin–orbit coupling rest on a further run, with no atom moved and the spins started along c. All the others leave it out. With Pa to Cm we haven't tested the coupling's effect on the formation energy against measurement, and it can differ much between functionals and between programs.", "The hull is built from a list of measured and predicted phases of these elements, in the same method. Most of those were relaxed by a learned potential and then loosely by DFT, which in a few left the potential's cell as it was.", "In our tests the cohesive energies of 22 transition metals missed by 0.4 eV per atom on average, and a compound carries its elements' errors in proportion.", "In our tests the cohesive energies of Th to Cm missed by up to 1 eV per atom.", "The states at the Fermi level are averaged over about 0.1 eV.", "A label such as Pa1 counts that element's sites, in the structure's order.", "The formation energy is relative to bcc K, fcc Ag, tetragonal Pa and trigonal Se.", "Our list of phases has no other structure of this formula, so none was compared.", "Few compounds of Pa have been made, so a missing competing phase is likelier than usual.", "A partly filled 5f shell has several states in r²SCAN, and a calculation can end in one that is up to 0.1 eV per atom above the lowest, with another gap and another ranking of the magnetic orders. An order of the 5f electrons can distort a crystal far more here than it really does: in our tests it strained a cubic one by 3.5%.", "The moments on protactinium are the spins alone, without the orbital moment, which opposes the spin and is usually as large or larger. The real moments on protactinium, and their order, may be quite different, or they may vanish.", "Protactinium has no stable isotope, so this crystal is radioactive.", "r²SCAN+rVV10 can give a metal moments that are too large, or that the real one lacks, and can choose the wrong order."], "caution": "Some of these results are doubtful; see the notes after them.", "structure": {"cell": {"a": 15.575, "b": 12.949, "c": 7.011, "beta": 100.1}, "sites": [["K", "8f", 0.2482, 0.1005, 0.4949], ["Ag", "4e", 0, 0.3059, 0.25], ["Pa", "4e", 0, 0.5873, 0.25], ["Pa", "4e", 0, 0.9138, 0.25], ["Se", "8f", 0.0942, 0.2478, 0.6117], ["Se", "8f", 0.1035, 0.0627, 0.1094], ["Se", "8f", 0.1099, 0.4376, 0.1119]], "relaxed_in": "r²SCAN+rVV10", "before_relaxation": {"source": "a calculated one from the Alexandria database", "space_group": "C2/m", "cell": {"a": 7.069, "b": 12.791, "c": 8.161, "beta": 105.49}, "sites": [["K", "4g", 0, 0.1564, 0], ["Ag", "2c", 0, 0, 0.5], ["Pa", "4h", 0, 0.3363, 0.5], ["Se", "4i", 0.2782, 0, 0.3031], ["Se", "8j", 0.2397, 0.182, 0.7042]]}}, "values": {"formation_energy_eV_per_atom": -1.393, "energy_above_hull_meV_per_atom": 43, "cohesive_energy_eV_per_atom": 4.57, "band_gap_eV": 0.0, "states_at_fermi_level_per_eV_per_atom": 0.57, "unenhanced_sommerfeld_coefficient_mJ_per_K2_per_mol_of_atoms": 1.35, "density_g_per_cm3": 5.35, "volume_Å3_per_atom": 31.64, "magnetic_order": "ferromagnetic", "kind_of_order_is_decided_in_this_method": false, "net_moment_μB_per_formula_unit": 1.0, "formation_energy_with_spin_orbit_eV_per_atom": -1.403, "band_gap_with_spin_orbit_eV": 0.0, "states_at_fermi_level_with_spin_orbit_per_eV_per_atom": 0.67, "dimensions_of_bonding": 3, "is_polar": false, "nearest_neighbours_Å": {"Ag–Se": 2.71, "Pa–Se": 2.76, "K–Se": 3.24}, "neighbours": {"K": "6 Se at 3.24 to 3.33 Å [KSe₆ octahedron, angles 73 to 110°]", "Ag": "4 Se (2 at 2.71 and 2 at 2.80 Å) [AgSe₄, with angles of 96, 102, 103 and 149°]", "Pa1": "6 Se (2 at 2.82, 2 at 2.85 and 2 at 2.86 Å) [PaSe₆ octahedron, angles 83 to 97°]", "Pa2": "6 Se (2 at 2.76, 2 at 2.80 and 2 at 2.82 Å) [PaSe₆ octahedron, angles 83 to 98°]", "Se1 and Se3": "1 Ag at 2.71 to 2.80 Å, 2 Pa at 2.82 to 2.86 Å and 2 K at 3.24 to 3.33 Å", "Se2": "2 Pa at 2.76 and 2.80 Å (97° apart) and 2 K at 3.24 and 3.29 Å"}, "shortest_distances_of_other_pairs_Å": {"Ag–Pa": 3.64, "K–K": 3.87}, "lowest_mixture_of_other_formulas": [{"formula": "KPa2Se5", "space_group": "I4/mcm", "share_of_atoms": 0.582, "formation_energy_eV_per_atom": -1.639, "structure_is_from": "Alexandria"}, {"formula": "K3PaSe4", "space_group": "P2/c", "share_of_atoms": 0.291, "formation_energy_eV_per_atom": -1.612, "structure_is_by_analogy": true}, {"formula": "Ag2Se", "space_group": "P2_12_12_1", "share_of_atoms": 0.109, "formation_energy_eV_per_atom": -0.125, "structure_is_from": "the Materials Project"}, {"formula": "Ag", "share_of_atoms": 0.018}], "energy_above_that_mixture_meV_per_atom": 43}, "notes_on_the_results": {"notes": ["The crystal's relaxation began in space group C2/m with 11 atoms in the primitive cell, and didn't keep that symmetry.", "Through its 4 Se, Ag shares edges with 3 Pa, and corners with 2 Pa. Through its 6 Se, Pa1 shares edges with 3 Ag and 3 Pa. Through its 6 Se, Pa2 shares edges with 3 Pa, and corners with 2 Ag. That count leaves out K.", "The magnetic order is undecided, since no other order was obtained on this structure.", "Any gap is under 0.05 eV. Its Fermi level lies about 0.2 eV above a gap of about 1.2 eV, with 2 electrons between them for every 22 atoms. r²SCAN puts the filled 5f levels of protactinium too high and the empty ones too low, which can close a gap, and then makes its magnetic order unreliable."]}, "run_times": {"relaxation_and_ground_state": ["The learned potential PET-MAD, first guess at the structure, which DFT may not use (11 atoms): 16 s on 4 vCPUs (AMD EPYC).", "r²SCAN+rVV10 single point, 2 runs (11 atoms, spin-polarised): 86 s (30 k-points) and 1.7 min (40 k-points, light settings) on 4 vCPUs (Intel Xeon).", "r²SCAN+rVV10 single point, 5 runs (spin-polarised): from 37 s (22 atoms, 20 k-points, light settings) to 4.0 min (22 atoms, 144 k-points) on 16 vCPUs (Intel Xeon), summing to 8.9 min.", "r²SCAN+rVV10 single point, 2 runs (22 atoms, 144 k-points, spin-polarised): 8.4 to 20 min each on 32 vCPUs (Intel Xeon).", "r²SCAN+rVV10 relaxation, 2 runs (spin-polarised): 5.2 min (11 atoms, 4×4×4 k-mesh, 7 steps) and 15 min (22 atoms, 144 k-points, 5 steps) on 16 vCPUs (Intel Xeon).", "r²SCAN+rVV10 relaxation, 2 runs (22 atoms, spin-polarised): 23 min (60 k-points, 5 steps) and 45 min (144 k-points, 7 steps) on 32 vCPUs (Intel Xeon).", "r²SCAN+rVV10 single point, 24 runs (spin-polarised): from 10 s (11 atoms, 48 k-points, light settings) to 5.6 min (22 atoms, 144 k-points) on 16 vCPUs, summing to 19 min.", "r²SCAN+rVV10 single point, 4 runs (11 atoms, light settings): from 13 s (40 k-points) to 25 s (40 k-points, spin-polarised) on 4 vCPUs (Intel Xeon), summing to 80 s.", "r²SCAN+rVV10 relaxation, 5 runs (22 atoms, spin-polarised): from 55 s (32 k-points, 6 steps) to 7.7 min (75 k-points, 11 steps) on 16 vCPUs (Intel Xeon), summing to 15 min.", "r²SCAN+rVV10 single point with band energies, 2 runs (22 atoms, 144 k-points, spin-polarised): 4.7 min (bands at 60 k-points) and 7.9 min (bands at 136 k-points) on 16 vCPUs (Intel Xeon).", "r²SCAN+rVV10 single point with density of states (22 atoms, 36 k-points, 288-point k-mesh for the density of states, spin-polarised): 8.4 min on 16 vCPUs (Intel Xeon).", "r²SCAN+rVV10+SOC single point with density of states (22 atoms, 36 k-points, 288-point k-mesh for the density of states): 50 min on 16 vCPUs (Intel Xeon).", "Together these used 88 vCPU-hours."]}}